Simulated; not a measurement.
{"formula": "Au6In2Sb", "space_group": "P-3m1", "property": "Mössbauer parameters", "of": {"nucleus": "197Au"}, "method": {"name": "r²SCAN", "program": "dft", "known_error": "Those of linear gold(I) were 11 to 38% too small, and those of square-planar gold(III) up to 1.9 mm/s off, most of all where the measured one is near zero."}, "notes": ["Spin–orbit coupling is left out, which can move the gradients at and beside Au, In and Sb. In our tests it moved some heavy elements' by next to nothing, and Bi's in Bi₂Se₃ by over half.", "The line was fitted to shifts from −1.47 to +2.45 mm/s, so one outside that range may be further off."], "caution": "Some of these results are doubtful; see the notes after them.", "structure": {"cell": {"a": 4.944, "c": 8.887}, "sites": [["Au", "2c", 0, 0, 0.3318], ["Au", "2d", "1/3", "2/3", 0.0012], ["Au", "2d", "1/3", "2/3", 0.3345], ["In", "2d", "1/3", "2/3", 0.6589], ["Sb", "1a", 0, 0, 0]], "relaxed_in": "r²SCAN", "starting_structure": "a calculated one from the Alexandria database"}, "values": {"sites": {"Au1": {"isomer_shift_mm_per_s": null, "quadrupole_splitting_mm_per_s": 1.37, "Vzz_1e21_V_per_m2": 12.9, "asymmetry": 0.01, "Vzz_axis": "along c (along its bonds to Au and Sb)"}, "Au2": {"isomer_shift_mm_per_s": null, "quadrupole_splitting_mm_per_s": 1.83, "Vzz_1e21_V_per_m2": 17.2, "asymmetry": 0.01, "Vzz_axis": "along c (along its bonds to Au and In)"}, "Au3": {"isomer_shift_mm_per_s": null, "quadrupole_splitting_mm_per_s": 2.31, "Vzz_1e21_V_per_m2": 21.7, "asymmetry": 0.01, "Vzz_axis": "along c (along its bonds to Au and In)"}}}, "ground_state": {"method": "r²SCAN", "program": "dft", "energy_above_hull_meV_per_atom": 51, "magnetic_order": "none"}, "notes_on_the_results": {"notes": ["The parameters are for atoms at rest. Velocities are for the γ ray of 77.3 keV. The splitting has the sign of eQVzz, for the ground level's tabulated quadrupole moment Q of +547 mb (Stone, IAEA, INDC(NDS)-0833, 2021). A site's number counts its element's sites in the structure's order.", "At Au1 the isomer shift comes out as +2.15 mm/s.", "At Au2 the isomer shift comes out as +2.60 mm/s.", "At Au2, a coarser mesh of k-points changes the quadrupole splitting by 0.16 mm/s.", "At Au3 the isomer shift comes out as +2.88 mm/s.", "By Löwdin's projections in the DFT code, Au1's d orbitals hold 9.69 electrons, and dxy + dx²−y² − (dxz + dyz)/2 − dz² is −0.01, with z along the axis of Vzz; Au2's d orbitals hold 9.70 electrons, and dxy + dx²−y² − (dxz + dyz)/2 − dz² is −0.06, with z along the axis of Vzz; Au3's d orbitals hold 9.70 electrons, and dxy + dx²−y² − (dxz + dyz)/2 − dz² is −0.02, with z along the axis of Vzz. These counts move charge from anions to cations, so they compare only between sites with like neighbours, and to about 0.03 electron. A positive imbalance makes Vzz more positive, but uneven p orbitals, which aren't counted, often outweigh it.", "The isomer shift is against a source in Pt, from the density at the nucleus by a straight line that is fitted to the measured shifts of 12 sites. It misses those by nearly a fifth of their range, so the shift isn't given as a value.", "The remaining notes are on the crystal's structure and ground state.", "The crystal's relaxation moved far from the starting structure.", "The crystal's relaxation began in space group C2/m with 9 atoms in the primitive cell, and ended within 0.03 Å of the higher symmetry of space group P-3m1."]}, "run_times": {"this_property": ["r²SCAN single point with electric field gradients (9 atoms, 2,160 k-points): 61 s on 16 vCPUs (Intel Xeon).", "r²SCAN single point with electric field gradients on a coarser k-mesh as a check (9 atoms, 1,014 k-points): 3.3 min on 4 vCPUs (Intel Xeon).", "r²SCAN single point (9 atoms, 500 k-points): 18 s on 16 vCPUs (AMD EPYC).", "Together these used 34 vCPU-minutes."]}}